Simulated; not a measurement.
{"formula": "C8H20Br4N2Pb", "space_group": "P2_1/c", "property": "electric field gradients and quadrupole couplings", "method": {"name": "r²SCAN+rVV10", "program": "dft", "known_error": "In our tests on 74 crystals, 83 quadrupole couplings of various elements lay typically 10% from the measured ones, and within 25% four times in five, though small ones can be far off."}, "notes": ["The gradients are for atoms at rest. Vzz is the tensor's principal value of largest size. A coupling is the size of eQVzz/h, for the isotope's tabulated quadrupole moment Q (Stone, IAEA, INDC(NDS)-0833, 2021). A site's number counts its element's sites in the structure's order.", "Spin–orbit coupling is left out, which can move the gradients at and beside Pb. In our tests it moved some heavy elements' by next to nothing, and Bi's in Bi₂Se₃ by over half.", "We haven't compared a gradient at Pb with measurement, so the known error doesn't cover it.", "Our tests had no ²H, and no ¹⁴N in a molecule. Where water or a CH₃, NH₃ or NH₄ group turns, a measured coupling is an average, and can be far smaller.", "The remaining notes are on the crystal's structure and ground state.", "Without spin–orbit coupling, the gap in r²SCAN+rVV10 of a halide of Tl or Pb is typically about 10% too narrow.", "With spin–orbit coupling a gap in r²SCAN+rVV10 is usually too narrow, so it needn't be nearer the real one than the gap without."], "caution": "Some of these results are doubtful; see the notes after them.", "values": {"sites": {"N": {"Vzz_1e21_V_per_m2": 1.28, "asymmetry": 0.48, "isotope": "14N", "quadrupole_coupling_size_MHz": 0.632, "highest_NQR_line_MHz": 0.55}, "H1": {"Vzz_1e21_V_per_m2": 3.01, "asymmetry": 0.02, "isotope": "2H", "quadrupole_coupling_size_MHz": 0.208, "highest_NQR_line_MHz": 0.157}, "H2": {"Vzz_1e21_V_per_m2": 2.86, "asymmetry": 0.03, "isotope": "2H", "quadrupole_coupling_size_MHz": 0.198, "highest_NQR_line_MHz": 0.15}, "H3": {"Vzz_1e21_V_per_m2": 2.65, "asymmetry": 0.03, "isotope": "2H", "quadrupole_coupling_size_MHz": 0.183, "highest_NQR_line_MHz": 0.138}, "H4": {"Vzz_1e21_V_per_m2": 2.61, "asymmetry": 0.09, "isotope": "2H", "quadrupole_coupling_size_MHz": 0.181, "highest_NQR_line_MHz": 0.139}, "H5": {"Vzz_1e21_V_per_m2": 2.85, "asymmetry": 0.01, "isotope": "2H", "quadrupole_coupling_size_MHz": 0.197, "highest_NQR_line_MHz": 0.148}, "H6": {"Vzz_1e21_V_per_m2": 2.73, "asymmetry": 0.02, "isotope": "2H", "quadrupole_coupling_size_MHz": 0.188, "highest_NQR_line_MHz": 0.142}, "H7": {"Vzz_1e21_V_per_m2": 2.75, "asymmetry": 0.02, "isotope": "2H", "quadrupole_coupling_size_MHz": 0.19, "highest_NQR_line_MHz": 0.144}, "H8": {"Vzz_1e21_V_per_m2": 2.83, "asymmetry": 0.02, "isotope": "2H", "quadrupole_coupling_size_MHz": 0.196, "highest_NQR_line_MHz": 0.147}, "H9": {"Vzz_1e21_V_per_m2": 2.82, "asymmetry": 0.01, "isotope": "2H", "quadrupole_coupling_size_MHz": 0.195, "highest_NQR_line_MHz": 0.146}, "H10": {"Vzz_1e21_V_per_m2": 2.82, "asymmetry": 0.01, "isotope": "2H", "quadrupole_coupling_size_MHz": 0.195, "highest_NQR_line_MHz": 0.147}, "Pb": {"Vzz_1e21_V_per_m2": -10.7, "asymmetry": 0.29}, "C1": {"Vzz_1e21_V_per_m2": 3.86, "asymmetry": 0.15}, "C2": {"Vzz_1e21_V_per_m2": -0.9, "asymmetry": 0.88}, "C3": {"Vzz_1e21_V_per_m2": -0.76, "asymmetry": 0.85}, "C4": {"Vzz_1e21_V_per_m2": -0.82, "asymmetry": 0.5}, "Br1": {"Vzz_1e21_V_per_m2": 16.2, "asymmetry": 0.4, "Vzz_axis": "at 75° to the line to its nearest atom, an H", "isotope": "79Br", "quadrupole_coupling_size_MHz": 121, "highest_NQR_line_MHz": 61.9}, "Br2": {"Vzz_1e21_V_per_m2": 8.48, "asymmetry": 0.68, "Vzz_axis": "at 88° to the line to its nearest atom, an H", "isotope": "79Br", "quadrupole_coupling_size_MHz": 63.3, "highest_NQR_line_MHz": 34.0}}}, "structure": {"cell": {"a": 13.141, "b": 7.849, "c": 8.458, "beta": 109.22}, "sites": [["N", "4e", 0.1955, 0.0199, 0.5238], ["H", "4e", 0.128, -0.0258, 0.5456], ["H", "4e", 0.1832, 0.48, 0.8968], ["H", "4e", 0.2063, 0.1459, 0.5632], ["H", "4e", 0.2696, 0.7178, 0.0856], ["H", "4e", 0.3222, 0.6376, 0.3872], ["H", "4e", 0.333, 0.0788, 0.8342], ["H", "4e", 0.399, 0.1004, 0.5615], ["H", "4e", 0.4203, 0.6058, -0.0079], ["H", "4e", 0.4812, 0.709, 0.2914], ["H", "4e", 0.4788, 0.5048, 0.6558], ["Pb", "2a", 0, 0, 0], ["C", "4e", 0.2914, 0.5844, 0.1137], ["C", "4e", 0.3445, 0.5529, 0.302], ["C", "4e", 0.3975, 0.536, 0.0866], ["C", "4e", 0.4544, 0.5766, 0.2742], ["Br", "4e", 0.0476, 0.6902, 0.2222], ["Br", "4e", 0.2358, 0.0766, 0.155]], "relaxed_in": "r²SCAN+rVV10", "starting_structure": "a measured one from the Crystallography Open Database"}, "ground_state": {"method": "r²SCAN+rVV10", "program": "dft", "energy_above_hull_meV_per_atom": 111, "magnetic_order": "none"}, "notes_on_the_results": {"notes": ["By Löwdin's projections, Br1's p orbital along the axis of Vzz holds 1.70 electrons, and the two across it 1.91 each on average; Br2's p orbital along the axis of Vzz holds 1.79 electrons, and the two across it 1.90 each on average. These counts move charge from anions to cations, so they compare only between sites with like neighbours, and to about 0.03 electron. In our tests such counts followed large changes of a gradient, but not always those of about 10%.", "Where the asymmetry is near 1, Vzz's sign and axis say little."]}, "run_times": {"this_property": ["r²SCAN+rVV10 single point with electric field gradients (70 atoms, 60 k-points): 31 s on 16 vCPUs (AMD EPYC).", "r²SCAN+rVV10 single point (70 atoms, 60 k-points): 40 s on 16 vCPUs (AMD EPYC).", "Together these used 19 vCPU-minutes."]}}